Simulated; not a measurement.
{"title": "Dissociative adsorption, on bare GaAs(110): Ti(NMe₂)₄ dissociates at its bond to NMe₂", "sort": "dissociative adsorption", "process": "Steps of this sort occur in chemical vapour and atomic layer deposition. These molecules and this surface are one of many combinations that were calculated for comparison, and need not be a working process.", "equation": "Ti(NMe₂)₄ → Ti(NMe₂)₃* + NMe₂*", "notation": "A star marks what is bound to the surface. NMe₂ is dimethylamido.", "surface": "bare GaAs(110)", "molecules": ["Ti(NMe₂)₄, tetrakis(dimethylamido)titanium (TDMAT)"], "series": [{"series": "on several surfaces: Ti(NMe₂)₄ dissociates at its bond to NMe₂", "what_changes": "the surface", "here": "bare GaAs(110)"}, {"series": "on bare GaAs(110): M(NMe₂)₄ dissociates at its bond to NMe₂", "what_changes": "the central atom M", "here": "Ti"}, {"series": "on bare GaAs(110): TiL₄ dissociates at its bond to L", "what_changes": "the ligand L", "here": "NMe₂"}], "method": {"slab": "The slab was cut from the bulk crystal, with 5 atomic layers and a bare, relaxed back. The lowest 2 are held. The cell has r²SCAN+rVV10's own lattice constants. For this record DFT relaxed all but the 24 held atoms of the slab's 60 (Ga₃₀As₃₀), in a periodic cell of 11.98 by 11.30 Å at 90° (1.35 nm²) that is 27.5 Å high.", "dft": "Plane-wave PAW DFT in our DFT code, with a cutoff of 510 eV (around which the plane waves fade out), a 2×2 mesh of k-points shifted from Γ by 0.5 and 0.5 of a step, Gaussian smearing of 0.01 eV and a dipole correction. Each gas is one molecule in a box, at the same cutoff. Structures were converged on r²SCAN+rVV10's own forces, to 0.03 eV/Å unless a doubt says otherwise, by our optimiser, in which a learned potential only chooses the next point. Each energy is then a single point with a search for lower electronic states, magnetic ones included. The values in HSE06-D3(BJ), rev-vdW-DF2 and RPBE are such single points on r²SCAN+rVV10's structures, and not those methods' own minima or saddles. RPBE has no dispersion term, so can put a state that dispersion binds, as it does a large adsorbed molecule, far too high.", "search": "Paths were searched with the potential PET-MAD (PET-MAD-S 1.6, learned from r²SCAN without spin), with D3(BJ) added. From 4 choices of reacting atoms it relaxed 224 poses with the bonds half made, tried to climb from 33 of them to saddles, and drove the bonds from 20 other starts, and found 17 paths, repeats included. The choices were of these sorts: with the molecule's Ti brought to an As atom bonded to three Ga, and its N to a Ga atom bonded to three As, across the bond between those; with the molecule's Ti brought to an As atom bonded to four Ga, and its N to a Ga atom bonded to three As, across the bond between those. A second learned potential made 151 further searches for saddles and relaxed 200 poses of the adsorbed gas. One of the lowest paths was then tried in DFT. Each saddle has a negative curvature in DFT, and was followed down on both sides. A lower path, or another reaction altogether, may exist. Any barrier between the gas and the path's start wasn't searched for in DFT.", "zero_point_terms": "They are harmonic, from the vibrations of 19 atoms at and around the reacting bonds, with all the others held. Each is for r²SCAN+rVV10's own states, and needn't suit a method whose value is between others. None is given for a value whose free molecule isn't wholly among those atoms.", "warnings": "The optimiser's points go through the program's interface for dynamics, which can warn of a trajectory's energy whenever the search jumps to an unrelated structure. A real change of electronic state at a given structure shows against its single point, and is then listed as a doubt."}, "known_errors": ["This sort of step missed our check against measurements. Against 2 measured activation energies of water's and methanol's sticking on Si(001), with zero-point terms added, r²SCAN+rVV10 was off by 0.45 eV on average (123% of their mean size), and too low in each. On the same structures the error was 0.27 eV (74%) in HSE06-D3(BJ), 0.33 eV (92%) in rev-vdW-DF2, 0.15 eV (40%) in RPBE. An apparent activation energy of sticking is only a rough measure of the saddle's energy from the gas. No precursor was checked.", "In 97 random steps of this kind, searched with one potential, a second search with twice the tries found a path more than 0.1 eV lower, or one with no barrier, in 16, where barriers averaged 0.9 eV. Three slower ones hadn't ended, and neither search can find a mechanism that wasn't among its routes.", "On our structures, mostly of non-metals, VASP's single points repeated 133 of r²SCAN+rVV10's barriers to 0.008 eV on average (1% of their mean size), and 159 reaction energies to 0.012 eV (1%). A finer k-mesh moved such values by under 0.01 eV on average (under 1%), and by 0.17 eV at most.", "Energies are electronic ones, extrapolated to no smearing, with no zero-point, thermal or entropy terms and no spin–orbit coupling. They hold for this slab and coverage, and the slab's size wasn't varied for this case."], "doubts": ["Some of these results are doubtful; see the notes after them."], "reacting_bonds": {"site_and_mechanism": "with the molecule's Ti brought to an As atom bonded to three Ga, and its N to a Ga atom bonded to three As, across the bond between those", "bonds_to_form": ["Ti61–As60", "N72–Ga50"], "bonds_to_break": ["Ti61–N72"], "bonds_free_to_break_or_stay": ["As60–Ga50"]}, "outcome": "One saddle was found on the path.", "values": [{"quantity": "barrier, for a later part of the step"}, {"quantity": "saddle's energy from the gas, for a later part of the step"}, {"quantity": "reverse barrier, for a part of the step"}, {"quantity": "largest rise"}, {"quantity": "adsorption energy", "definition": "The energy of the adsorbed complex less that of the reactants apart. It's negative where the gas binds, before it reacts. Only places near the reacting sites were searched.", "eV": {"r²SCAN+rVV10": -1.6, "HSE06-D3(BJ)": -1.76, "rev-vdW-DF2": -1.06, "RPBE": 1.26}, "agreement": "The slab's 3 methods with dispersion agree on the sign, and span 0.70 eV, or 44% of r²SCAN+rVV10's value. RPBE, without dispersion, has the opposite sign to r²SCAN+rVV10."}, {"quantity": "reaction energy", "definition": "The energy of the path's end less that of the reactants apart. It's negative where the step releases energy. The product is the minimum in which this path ends, and may not be the lowest.", "eV": {"r²SCAN+rVV10": -1.36, "HSE06-D3(BJ)": -1.66, "rev-vdW-DF2": -0.88, "RPBE": 1.3}, "agreement": "The slab's 3 methods with dispersion agree on the sign, and span 0.78 eV, or 57% of r²SCAN+rVV10's value. RPBE, without dispersion, has the opposite sign to r²SCAN+rVV10."}], "notes": ["A separate search over sites and conformers found no product of this equation alone that lies more than 0.05 eV below this path's.", "The first search's path had its top at -0.89 eV from the reactants apart in r²SCAN+rVV10, and a saddle at which none of the step's bonds was clearly changing. So the search was repeated from another seed. That gave a path whose saddles and end reach -0.89 eV, and whose last energy, with any further reactions, is -1.36 eV. It was less sound or not clearly better, so this record gives the first. The first's last energy is -1.36 eV.", "No rate is given, since the barrier or the vibrations that were calculated don't support one."], "states": {"about": "All of these are r²SCAN+rVV10's, unless a key names another method. An atom's number is its place in the cell, and a bonded neighbour is any atom within about 1.3 times the sum of the covalent radii, which at a saddle can be a mere contact. Energies count from the surface before the step, with any arriving gas far away. An imaginary wavenumber is from DFT's curvature along a direction that the optimiser's model gave, so its size is a lower limit. A slab's gap and edges are those of the whole thin slab at its k-points, surface states and underside included, so they aren't the material's own. Those points omit Γ, so they can overstate even the slab's gap, and serve only to compare states. Where a molecule has no bound empty level, its LUMO is a state of its box. The dipole is the whole cell's, and is positive where its positive end is on top.", "in_order": [{"state": "the surface before the step", "is": "a minimum", "lengths_Å": {"As60–Ga50": 2.42}, "bonded_neighbours_Å": {"Ga50": "As44 2.41, As60 2.42, As56 2.42", "As60": "Ga50 2.42, Ga54 2.42, Ga37 2.47"}, "bader_charges_e": {"Ga50": 0.68, "As60": -0.63}, "gap_eV": {"r²SCAN+rVV10": 1.69, "HSE06-D3(BJ)": 2.03}, "band_edges_from_the_vacuum_eV": {"r²SCAN+rVV10": {"highest_filled": -5.54, "lowest_empty": -3.85}, "HSE06-D3(BJ)": {"highest_filled": -5.7, "lowest_empty": -3.67}}, "dipole_e_Å": 0.0}, {"state": "the arriving gas", "is": "a molecule of TiC₈H₂₄N₄", "lengths_Å": {"Ti61–N72": 1.91}, "bonded_neighbours_Å": {"Ti61": "N72 1.91, N90 1.91, N81 1.91, N63 1.91", "N72": "C71 1.44, C73 1.45, Ti61 1.91"}, "bader_charges_e": {"Ti61": 2.07, "N72": -1.22}, "homo_lumo_gap_eV": {"r²SCAN+rVV10": 3.47, "HSE06-D3(BJ)": 4.55}}, {"state": "the adsorbed complex", "is": "a minimum off the path, the lowest that was found with the gas whole, which may lie at another site", "energy_eV": -1.6, "lengths_Å": {"Ti61–N72": 2.13, "N81–Ga52": 2.07, "N72–Ga50": 2.1}, "bonded_neighbours_Å": {"Ga50": "N72 2.10, As56 2.43, As60 2.45, As44 2.51", "Ga52": "N81 2.07, As58 2.43, As56 2.46, As46 2.49", "Ti61": "N63 1.89, N90 1.94, N81 2.07, N72 2.13, As56 2.84", "N72": "C73 1.47, C71 1.47, Ga50 2.10, Ti61 2.13", "N81": "C82 1.46, C80 1.47, Ti61 2.07, Ga52 2.07"}, "bader_charges_e": {"Ga50": 0.88, "Ga52": 0.88, "Ti61": 2.02, "N72": -1.24, "N81": -1.25, "sum over the atoms from the gas": 0.09}, "gap_eV": {"r²SCAN+rVV10": 1.55, "HSE06-D3(BJ)": 2.01}, "dipole_e_Å": 1.1, "other_bonds_since_the_reactants": "Ga52–N81 and As56–Ti61 formed"}, {"state": "the path's start", "is": "a minimum", "energy_eV": -1.18, "lengths_Å": {"Ti61–As60": 2.79, "N72–Ga50": 2.0, "Ti61–N72": 2.31, "As60–Ga50": 2.43}}, {"state": "the saddle", "is": "a saddle", "energy_eV": -0.89, "lengths_Å": {"Ti61–As60": 2.65, "N72–Ga50": 1.9, "Ti61–N72": 3.21, "As60–Ga50": 2.49}, "angles_deg": {"N72–Ti61–As60": 67, "Ga50–As60–Ti61": 93, "Ti61–N72–Ga50": 90, "As60–Ga50–N72": 95}, "imaginary_wavenumber_per_cm": 42, "bonded_neighbours_Å": {"Ga50": "N72 1.90, As56 2.44, As60 2.49, As44 2.51", "As60": "Ga54 2.42, Ga37 2.44, Ga50 2.49, Ti61 2.65", "Ti61": "N63 1.88, N90 1.90, N81 1.90, As60 2.65", "N72": "C71 1.45, C73 1.45, Ga50 1.90"}, "bader_charges_e": {"Ga50": 1.01, "As60": -0.94, "Ti61": 1.98, "N72": -1.21, "sum over the atoms from the gas": 0.02}, "gap_eV": {"r²SCAN+rVV10": 1.53, "HSE06-D3(BJ)": 2.03}, "dipole_e_Å": 0.71}, {"state": "the path's end", "is": "a minimum", "energy_eV": -1.36, "lengths_Å": {"Ti61–As60": 2.58, "N72–Ga50": 1.86, "Ti61–N72": 4.67, "As60–Ga50": 2.57}, "bonded_neighbours_Å": {"Ga50": "N72 1.86, As56 2.45, As44 2.52, As60 2.57", "As60": "Ga54 2.40, Ga37 2.47, Ga50 2.57, Ti61 2.58", "Ti61": "N63 1.86, N81 1.88, N90 2.12, As60 2.58", "N72": "C71 1.44, C73 1.44, Ga50 1.86"}, "bader_charges_e": {"Ga50": 1.06, "As60": -0.92, "Ti61": 1.93, "N72": -1.25, "sum over the atoms from the gas": -0.02}, "gap_eV": {"r²SCAN+rVV10": 1.18, "HSE06-D3(BJ)": 1.99}, "dipole_e_Å": 1.02, "other_bonds_since_the_reactants": "Ga53–N90 formed"}]}, "structures": {"about": "Positions in Å of the reacting groups and the atoms that hold them, with the vacuum along +z. The slab is periodic in its plane, so two bonded atoms may be printed a cell apart. The minima and saddles are r²SCAN+rVV10's.", "the path's start": "Ga37 1.99 8.51 12.22; As44 4.01 4.25 12.35; Ga50 4.06 5.90 14.20; Ga53 -0.03 11.64 13.79; Ga54 -0.07 6.03 13.76; As56 6.05 7.30 14.40; As60 1.99 7.18 14.24; Ti61 2.79 7.50 16.90; C62 5.48 8.19 17.97; N63 4.35 8.55 17.15; C64 4.51 9.88 16.61; H65 6.40 8.15 17.37; H66 5.63 8.93 18.77; H67 5.35 7.22 18.44; H68 4.66 10.62 17.41; H69 3.62 10.16 16.04; H70 5.39 9.92 15.96; C71 2.71 4.43 16.29; N72 3.69 5.51 16.13; C73 4.88 5.11 16.89; H74 2.44 4.31 17.35; H75 1.80 4.63 15.71; H76 3.12 3.48 15.94; H77 5.69 5.83 16.74; H78 5.24 4.13 16.56; H79 4.65 5.05 17.96; C80 0.95 6.22 18.46; N81 2.31 6.71 18.57; C82 2.76 6.82 19.93; H83 0.61 6.22 17.42; H84 0.25 6.85 19.03; H85 0.85 5.19 18.83; H86 3.76 7.27 19.96; H87 2.09 7.46 20.52; H88 2.81 5.84 20.42; C89 1.54 9.72 18.18; N90 1.49 8.97 16.92; C91 0.35 9.41 16.17; H92 2.42 9.46 18.76; H93 1.57 10.80 17.98; H94 0.65 9.53 18.79; H95 0.27 8.90 15.22; H96 -0.59 9.26 16.72; H97 0.41 10.51 15.97", "the saddle": "Ga37 2.00 8.49 12.23; As44 4.01 4.28 12.36; Ga50 4.12 5.82 14.33; Ga53 -0.03 11.66 13.75; Ga54 -0.07 6.03 13.78; As56 6.06 7.29 14.41; As60 2.02 7.15 14.27; Ti61 2.29 7.96 16.79; C62 4.82 8.28 18.40; N63 3.99 8.62 17.26; C64 4.51 9.73 16.50; H65 5.83 8.02 18.07; H66 4.90 9.13 19.09; H67 4.41 7.42 18.93; H68 4.62 10.63 17.12; H69 3.81 9.97 15.68; H70 5.48 9.49 16.05; C71 2.99 4.18 16.42; N72 3.91 5.26 16.14; C73 5.10 5.10 16.96; H74 2.66 4.22 17.46; H75 2.11 4.25 15.77; H76 3.44 3.19 16.25; H77 5.80 5.92 16.80; H78 5.62 4.15 16.77; H79 4.81 5.11 18.03; C80 0.47 5.87 17.85; N81 1.51 6.83 18.11; C82 1.44 7.37 19.45; H83 0.50 5.53 16.81; H84 -0.53 6.29 18.04; H85 0.57 4.98 18.48; H86 2.17 8.17 19.59; H87 0.45 7.78 19.68; H88 1.66 6.59 20.19; C89 1.53 10.82 17.65; N90 1.29 9.56 16.99; C91 -0.12 9.32 16.77; H92 2.60 10.98 17.81; H93 1.15 11.66 17.06; H94 1.02 10.85 18.63; H95 -0.30 8.33 16.36; H96 -0.70 9.43 17.70; H97 -0.54 10.03 16.04", "the path's end": "Ga37 1.96 8.49 12.19; As44 3.98 4.30 12.34; Ga50 4.14 5.77 14.38; Ga53 0.02 11.42 14.19; Ga54 -0.08 5.94 13.62; As56 6.05 7.31 14.46; As60 1.94 7.09 14.23; Ti61 0.85 8.40 16.17; C62 3.18 7.98 18.07; N63 2.48 8.69 17.02; C64 3.34 9.59 16.28; H65 3.98 7.36 17.64; H66 3.63 8.69 18.78; H67 2.49 7.33 18.61; H68 3.69 10.42 16.90; H69 2.80 10.02 15.43; H70 4.22 9.06 15.87; C71 2.87 4.44 16.64; N72 4.05 5.01 16.07; C73 5.23 4.69 16.84; H74 2.65 4.88 17.63; H75 2.00 4.61 16.00; H76 2.94 3.35 16.78; H77 6.12 5.15 16.41; H78 5.41 3.61 16.91; H79 5.13 5.07 17.88; C80 -0.38 5.87 17.33; N81 0.04 7.25 17.40; C82 -0.25 7.82 18.71; H83 -0.10 5.43 16.37; H84 -1.46 5.78 17.44; H85 0.10 5.27 18.12; H86 0.12 8.85 18.78; H87 -1.33 7.84 18.90; H88 0.23 7.24 19.50; C89 0.51 11.25 17.05; N90 -0.05 10.32 16.04; C91 -1.48 10.14 16.39; H92 1.57 11.42 16.89; H93 0.00 12.22 16.98; H94 0.36 10.87 18.06; H95 -2.01 9.61 15.59; H96 -1.60 9.57 17.31; H97 -1.95 11.12 16.54"}, "notes_on_the_results": {"doubts": ["The path's start lies 0.42 eV above the adsorbed complex. No path up to it was converged, so a higher saddle may lie there. Or a much easier way may start from that complex.", "At the path's start Ti61–N72 lengthened by over a fifth already. No saddle was located for that, and one may lie higher.", "At the saddle none of the step's own bonds is clearly forming or breaking: each is either well beyond a bond's length or little changed by the unstable mode, in which H77 moves most. So it's either a very loose saddle or that of another motion on the way, such as a group's turning. Values that rest on it are this path's, and a better path may lie lower."]}, "run_times": ["search for the step's paths with the learned potential PET-MAD and D3(BJ), 2 runs (97 atoms): 3,479 to 5,912 s each on 16 vCPUs (AMD EPYC, Intel Xeon).", "first guesses at the step's saddles with the learned potential PET-MAD and D3(BJ), 2 runs (97 atoms): 351 to 446 s each on 16 vCPUs (AMD EPYC, Intel Xeon).", "searches for saddles and their ends with a learned potential, and not DFT, 6 runs (97 atoms): 20 to 526 s each on one shared H100.", "turning groups about their bonds, with no energies, 2 runs: 3 s each on 4 vCPUs (AMD EPYC, Intel Xeon).", "relaxations with a learned potential, and not DFT, 3 runs (97 atoms): 10 to 57 s each on one shared H100.", "checks of the proposed structures with the learned potential PET-MAD and D3(BJ), 3 runs (97 atoms): 20 to 219 s each on 8 vCPUs (AMD EPYC, Intel Xeon).", "r²SCAN+rVV10 relaxation in our DFT code, with the learned potential PET-MAD choosing the steps, 13 runs (60 to 97 atoms): 95 to 433 s each on 16 vCPUs (AMD EPYC, Intel Xeon).", "r²SCAN+rVV10 single point in our DFT code, with a search for lower electronic states, 19 runs (60 to 97 atoms): 171 to 748 s each on 16 vCPUs (AMD EPYC, AMD EPYC 9755, Intel Xeon, Intel Xeon 6975P-C).", "r²SCAN+rVV10 relaxation of a molecule in our DFT code, with the learned potential PET-MAD choosing the steps (37 atoms): 38 s on 16 vCPUs (AMD EPYC).", "r²SCAN+rVV10 single point of a molecule in our DFT code, with a search for lower electronic states (37 atoms): 40 s on 16 vCPUs (AMD EPYC).", "r²SCAN+rVV10 search for saddles and their ends in our DFT code, with the learned potential PET-MAD choosing the steps, 2 runs (97 atoms): 1,382 to 13,154 s each on 16 vCPUs (AMD EPYC, Intel Xeon).", "search for the lowest product with the learned potential PET-MAD and D3(BJ) (97 atoms): 446 s on 16 vCPUs (AMD EPYC).", "rev-vdW-DF2 single point of a molecule in our DFT code, with a search for lower electronic states (37 atoms): 34 s on 16 vCPUs (AMD EPYC).", "RPBE single point of a molecule in our DFT code, with a search for lower electronic states (37 atoms): 15 s on 16 vCPUs (AMD EPYC).", "HSE06-D3(BJ) single point of a molecule in our DFT code, with a search for lower electronic states (37 atoms): 10 s on one H200.", "rev-vdW-DF2 single point in our DFT code, with a search for lower electronic states (60 atoms): 87 s on 16 vCPUs (AMD EPYC).", "RPBE single point in our DFT code, with a search for lower electronic states (60 atoms): 103 s on 16 vCPUs (AMD EPYC).", "HSE06-D3(BJ) single point in our DFT code, with a search for lower electronic states (60 atoms): 18 s on one H200.", "rev-vdW-DF2 single points on 3 structures in our DFT code, with a search for lower electronic states, 2 runs (97 atoms): 470 to 601 s each on 16 vCPUs (AMD EPYC, Intel Xeon).", "RPBE single points on 3 structures in our DFT code, with a search for lower electronic states, 2 runs (97 atoms): 366 to 561 s each on 16 vCPUs (AMD EPYC, Intel Xeon).", "HSE06-D3(BJ) single points on 3 structures in our DFT code, with a search for lower electronic states, 2 runs (97 atoms): 76 to 78 s each on one H100.", "r²SCAN+rVV10 force constants by finite differences in our DFT code, 9 runs (37 to 97 atoms): 417 to 5,272 s each on 16 vCPUs (AMD EPYC, Intel Xeon)."]}